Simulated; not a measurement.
{"formula": "Ba4SrAu3", "space_group": "Cc", "property": "plasma frequency and Fermi velocity", "method": {"name": "r²SCAN", "program": "The DFT code and BoltzTraP2 26.3.1", "known_error": "In our tests on 28 metals, its plasma frequencies missed the measured ones by 13% in the median and were mostly too high, most of all in the magnets Fe and FeSn, at 1.7 and 2.6 times the measured."}, "notes": ["BoltzTraP2 interpolated the bands from 1691 irreducible k-points. The sums over the Fermi surface are at 300 K, without spin–orbit coupling. The plasma frequency is Drude's, unscreened. All electrons are taken to have one mean free path λ, which isn't calculated. Correlations that make electrons heavier are left out."], "structure": {"cell": {"a": 15.801, "b": 8.164, "c": 12.015, "beta": 112.52}, "sites": [["Ba", "4a", 0, 0.1612, 0], ["Ba", "4a", 0.0933, 0.3248, 0.7013], ["Ba", "4a", 0.1884, 0.164, 0.4066], ["Ba", "4a", 0.2905, 0.3322, 0.102], ["Sr", "4a", 0.3987, 0.1687, 0.8016], ["Au", "4a", 0.0896, 0.4994, 0.449], ["Au", "4a", 0.2057, 0.002, 0.6642], ["Au", "4a", 0.486, 0.4916, 0.7462]], "relaxed_in": "r²SCAN", "starting_structure": "a calculated one from the Alexandria database"}, "values": {"plasma_frequency_eV": 1.62, "rms_fermi_velocity_1e5_m_per_s": 2.69, "resistivity_times_mean_free_path_1e-16_ohm_m2": 54.3, "lowest_plasma_frequency_eV": 1.39, "highest_plasma_frequency_eV": 1.92, "resistivity_times_mean_free_path_along_best_axis_1e-16_ohm_m2": 39.0, "resistivity_times_mean_free_path_along_worst_axis_1e-16_ohm_m2": 71.0}, "ground_state": {"method": "r²SCAN", "program": "dft", "energy_above_hull_meV_per_atom": 16, "magnetic_order": "none"}, "notes_on_the_results": {"notes": ["The plasma frequency is 1.92 eV at 15° from a, 1.49 at 15° from the normal to the ab plane and 1.39 along b, with a root mean square of 1.62. On their own k-mesh, these sums have 0.62 states per eV and atom at the Fermi level.", "The resistivity times λ is 39.0 × 10⁻¹⁶ Ω m² at 12° from a, 64.5 at 12° from the normal to the ab plane and 71.0 along b, with a harmonic mean of 54.3."]}, "run_times": {"this_property": ["r²SCAN single point with band energies, 10 runs (16 atoms, 72 k-points): from 23 s (bands at 35 k-points) to 3.7 min (bands at 320 k-points) on 16 vCPUs, summing to 23 min.", "BoltzTraP2, band interpolation and Boltzmann transport, 5 runs (16 atoms, 9 bands): from 2 s (35 irreducible k-points) to 16 s (1,691 irreducible k-points) on 4 vCPUs (Intel Xeon), summing to 25 s.", "Together these used 6.1 vCPU-hours."]}}